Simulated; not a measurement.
{"formula": "SrIrO4", "space_group": "Pbcm", "property": "surface energy and work function", "of": {"face": "(0 1 0)", "terminations": ["2 O, with O at 0.40 Å beneath it as cut", "Sr, with 2 O at 0.46 Å beneath it as cut"]}, "method": {"name": "r²SCAN on a slab", "program": "dft", "known_error": "In our r²SCAN tests on four faces of Fe and Ni, work functions were 0.25 to 1.0 eV too low, and Fe's mean surface energy matched measurement; other magnets' are untested."}, "notes": ["The slab was started in the crystal's magnetic order, and no other was tried at the face.", "The surface stress is rough: in our test on one face of a metal, it went from 0.8 to 1.9 N/m with the mesh and the thickness.", "The moments are sizes, for each element's outermost atoms, however deep those lie. Each is within a sphere whose radius is about 0.4 of its atom's shortest bond, so a change in that bond at the face changes the value by that alone.", "The cut breaks 17.1 Sr–O (2.49 to 2.75 Å) and 4.9 Ir–O (1.99 Å) bonds per nm², besides 2.4 Sr–O (3.21 Å) contacts, for the two new faces together.", "The slab's two sides differ, so its energy and stress are their means, and any pair of numbers is in the order of the terminations.", "The slab is bare and stoichiometric. A learned potential (PET-OMat) chose its cut and starting positions, from which r²SCAN relaxed it, with its middle held. A reconstruction may have been missed, and no other thickness was tried.", "The values leave out spin–orbit coupling.", "The remaining notes are on the crystal's structure and ground state.", "A non-collinear magnetic order, of which none was calculated, may be lower.", "The ground state's band edges weren't searched for again with spin–orbit coupling, so its gap with that may be too wide. The ground state's two gaps alone don't show whether spin–orbit coupling has inverted the bands.", "Without a U, r²SCAN can turn an insulating oxide or halide with moments into a metal.", "The magnetic orders were compared without spin–orbit coupling, which is strong on Ir, and can change which is lowest.", "r²SCAN can give a metal moments that are too large, or that the real one lacks, and can choose the wrong order."], "caution": "Some of these results are doubtful; see the notes after them.", "structure": {"cell": {"a": 5.573, "b": 7.346, "c": 7.357}, "sites": [["Sr", "4d", 0.4783, 0.1868, 0.25], ["Ir", "4a", 0, 0, 0], ["O", "4c", 0.1391, 0.25, 0], ["O", "4d", 0.1157, 0.5266, 0.25], ["O", "8e", 0.3032, 0.5806, 0.5684]], "relaxed_in": "r²SCAN", "starting_structure": "a guess, made by putting other elements into another crystal's structure, and relaxing or resizing it with learned potentials", "slab": {"atoms": 96, "thickness_A": 14.7, "surface_cell": {"a": 7.36, "b": 11.15, "gamma": 90.0}}}, "values": {"mean_surface_energy_J_per_m2": 0.96, "work_function_eV": [6.43, 3.05], "mean_tensile_surface_stress_averaged_over_directions_N_per_m": 0.0, "outer_atoms_move_out_from_slab_middle_A": [{"O": 0.6}, {"Sr": -0.45}], "moment_within_spheres_of_topmost_atoms_μB": [{"O": 0.29, "Ir": 0.27}, {"O": 0.24, "Ir": 0.95}], "their_moment_within_spheres_in_the_crystal_μB": [{"O": 0.38, "Ir": 0.85}, {"O": 0.0, "Ir": 0.85}]}, "ground_state": {"method": "r²SCAN", "program": "dft", "energy_above_hull_meV_per_atom": 13, "magnetic_order": "antiferromagnetic"}, "notes_on_the_results": {"notes": ["Relaxing moves O atoms by up to 1.2 Å, so the values are of a face that has rearranged, and may no longer end as it was cut.", "Another cut of this face gives 0.82 J/m².", "The remaining notes are on the crystal's structure and ground state.", "Against the structure on which the magnetic orders were first compared, the lowest one's relaxation strains the crystal by up to 1.5%."]}, "run_times": {"this_property": ["The learned potential PET-OMat, first guess at the structure, which DFT may not use (48 atoms): 10 s on 4 vCPUs (AMD EPYC).", "The learned potential PET-OMat, screening and relaxations of candidate slabs, 4 runs: from 3.4 min (at most 96 atoms, 1 face) to 21 min (at most 200 atoms, 7 faces) on 16 vCPUs, summing to 42 min.", "r²SCAN relaxation in a fixed cell, 5 runs (96 atoms, spin-polarised, cell with vacuum): from 5.4 min (20 k-points, 7 steps) to 41 min (20 k-points, 18 steps) on 16 vCPUs, summing to 68 min.", "r²SCAN single point, 8 runs (spin-polarised): from 89 s (48 atoms, 360 k-points) to 33 min (96 atoms, 40 k-points, cell with vacuum) on 16 vCPUs (AMD EPYC), summing to 70 min.", "r²SCAN single point with band energies, 2 runs (96 atoms, 40 k-points, spin-polarised, cell with vacuum): 8.7 min (bands at 17 k-points) and 11 min (bands at 14 k-points) on 16 vCPUs (AMD EPYC).", "Together these used 53 vCPU-hours.", "These runs were for 5 cuts of its faces together."]}}